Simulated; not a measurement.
{"formula": "Ba2CaCuFe2F14", "space_group": "C2/c", "property": "relaxed structure and formation energy", "method": {"name": "r²SCAN+U (U = 2.5 eV on Fe)", "program": "dft", "known_error": "On oxides and halides with a U in our tests, it missed measured formation enthalpies by 0.03 eV per atom and volumes by 1% on average. Its competing phases and elements may have used one too. Put on one zero, their energies agreed within 0.13 meV per atom in nine of ten, but about one magnetic run in fifty ended in another state."}, "notes": ["The hull is built from a list of measured and predicted phases of these elements, in the same method. Most of those were relaxed by a learned potential and then loosely by DFT, which in a few left the potential's cell as it was.", "The energies of the metals with a U, and of O₂, F₂ and Cl₂, each have a shift that is fitted to measured formation enthalpies.", "In our tests on fluorides of Cr and Co, the method favoured the metal's higher valence by about 0.2 eV per metal atom, which bears on the energy above the hull.", "A label such as F1 counts that element's sites, in the structure's order.", "Our list of phases has no other structure of this formula, so none was compared.", "r²SCAN+U can choose the wrong magnetic order, or give one to a crystal that really has none."], "caution": "Some of these results are doubtful; see the notes after them.", "structure": {"cell": {"a": 13.799, "b": 5.367, "c": 14.798, "beta": 91.51}, "sites": [["Ba", "8f", 0.1902, 0.4293, 0.1223], ["Ca", "4e", 0, 0.9173, 0.25], ["Cu", "4a", 0, 0, 0], ["Fe", "8f", 0.1202, 0.4722, 0.3761], ["F", "8f", 0.0095, 0.4279, 0.6551], ["F", "8f", 0.0513, 0.0649, 0.1157], ["F", "8f", 0.0838, 0.2892, 0.4835], ["F", "8f", 0.1225, 0.2008, 0.2907], ["F", "8f", 0.1369, 0.2348, 0.9547], ["F", "8f", 0.159, 0.302, 0.7774], ["F", "8f", 0.2465, 0.0905, 0.5953]], "relaxed_in": "r²SCAN+U (U = 2.5 eV on Fe)", "before_relaxation": {"source": "a measured one from the Crystallography Open Database", "space_group": "C2/c", "cell": {"a": 13.748, "b": 5.366, "c": 14.811, "beta": 91.47}, "sites": [["Ba", "8f", 0.187, 0.433, 0.118], ["Ca", "4e", 0, 0.928, 0.25], ["Cu", "4a", 0, 0, 0], ["Fe", "8f", 0.118, 0.478, 0.373], ["F", "8f", 0.011, 0.426, 0.655], ["F", "8f", 0.051, 0.068, 0.116], ["F", "8f", 0.086, 0.298, 0.484], ["F", "8f", 0.125, 0.21, 0.293], ["F", "8f", 0.134, 0.23, 0.955], ["F", "8f", 0.163, 0.295, 0.777], ["F", "8f", 0.248, 0.079, 0.59]]}}, "values": {"formation_energy_eV_per_atom": -3.277, "energy_above_hull_meV_per_atom": 0, "band_gap_eV": 1.86, "gap_is_direct": true, "least_direct_gap_eV": 1.86, "density_g_per_cm3": 4.58, "volume_Å3_per_atom": 13.69, "magnetic_order": "ferrimagnetic", "kind_of_order_is_decided_in_this_method": false, "net_moment_μB_per_formula_unit": 9.0, "dimensions_of_bonding": 3, "is_polar": false, "nearest_neighbours_Å": {"Cu–F": 1.87, "Fe–F": 1.91, "Ca–F": 2.27, "Ba–F": 2.67}, "neighbours": {"Ba": "11 F at 2.67 to 3.21 Å [1 more F at 3.47 Å]", "Ca": "8 F at 2.27 to 2.51 Å", "Cu": "6 F (2 at 1.87, 2 at 1.95 and 2 at 2.38 Å) [CuF₆ octahedron, uneven bonds, angles 83 to 97°]", "Fe": "6 F at 1.91 to 1.98 Å [FeF₆ octahedron, angles 85 to 99°]", "F1": "1 Fe at 1.91 Å, 1 Ca at 2.33 Å and 1 Ba at 2.67 Å", "F2": "1 Cu at 1.87 Å, 1 Ca at 2.27 Å and 1 Ba at 2.74 Å", "F3": "1 Fe at 1.95 Å, 1 Cu at 1.95 Å (Fe–F–Cu 132°) and 1 Ba at 2.92 Å", "F4": "1 Fe at 1.93 Å, 1 Ca at 2.34 Å and 2 Ba at 2.95 and 3.21 Å", "F5": "1 Fe at 1.97 Å, 1 Cu at 2.38 Å (Fe–F–Cu 121°) and 2 Ba at 2.77 and 2.81 Å", "F6": "1 Fe at 1.98 Å, 1 Ca at 2.51 Å and 2 Ba at 2.75 and 2.81 Å", "F7": "1 Fe at 1.91 Å and 2 Ba at 2.72 and 2.93 Å"}, "shortest_distances_of_other_pairs_Å": {"Ca–Fe": 3.43, "Cu–Fe": 3.56, "Ba–Fe": 3.59, "Ca–Cu": 3.73, "Ba–Cu": 3.9}, "lowest_mixture_of_other_formulas": [{"formula": "BaFeF5", "space_group": "P2_1/c", "share_of_atoms": 0.7, "formation_energy_eV_per_atom": -3.359, "structure_is_from": "the Materials Project"}, {"formula": "CaCuF4", "space_group": "I4/mcm", "share_of_atoms": 0.3, "formation_energy_eV_per_atom": -3.074, "structure_is_from": "the Materials Project"}], "energy_above_that_mixture_meV_per_atom": -4}, "measured": ["Measured at an unlisted temperature: a = 13.748 Å, b = 5.366 Å, c = 14.811 Å and β = 91.47° (Xu et al., Materials Research Bulletin, 1988; COD 1008381). The relaxed volume is 0.3% larger. In the measured cell, the relaxed fractional coordinates put every atom within 0.11 Å of its measured place.", "Measured: volume 13.65 Å³/atom (diffraction)."], "notes_on_the_results": {"notes": ["DFT reaches this structure both by itself and after a learned potential has taken the relaxation's first steps. No distortion of lower symmetry was looked for, except any that an order of spins or orbitals brings, so the crystal may be unstable against one.", "Through its 11 F, Ba shares a face with 1 Fe, edges with 3 Ba, 3 Ca, 1 Cu and 3 Fe, and corners with 2 Ba, 2 Cu and 1 Fe. Through its 8 F, Ca shares edges with 6 Ba and 2 Fe, and corners with 2 Cu and 2 Fe. Through its 6 F, Cu shares edges with 2 Ba, and corners with 4 Ba, 2 Ca and 4 Fe. Through its 6 F, Fe shares a face with 1 Ba, edges with 3 Ba and 1 Ca, and corners with 1 Ba, 1 Ca and 2 Cu.", "The formation energy is relative to bcc Ba, fcc Ca, fcc Cu, Fe's fitted energy and F₂'s fitted energy.", "The relaxed crystal is itself among the listed phases, one from the Materials Project, and the Materials Project or the COD lists a sample in its space group.", "The magnetic order is undecided, since the lowest states are too close to rank with confidence.", "Occupations of the d shells' natural orbitals, out of 1 for each spin, with U = 2.5 eV on Fe: Fe, majority 1.00, 0.99 × 4 and minority 0.22, 0.20, 0.08 × 3.", "The band gap is direct, at the zone-boundary point k = (1, 0, 0). Both edges of the gap belong to the majority spin. Here k is in the reciprocal axes of the conventional cell.", "The crystal has moments on Cu, which has no U, and in our tests on such compounds the gap in r²SCAN+U was typically a third of HSE06's."]}, "run_times": {"relaxation_and_ground_state": ["The learned potential PET-OMat, first guess at the structure, which DFT may not use (40 atoms): 14 s on 4 vCPUs (AMD EPYC).", "r²SCAN+U single point, 28 runs: from 16 s (40 atoms, 24 k-points, light settings) to 2.4 min (80 atoms, 20 k-points, spin-polarised, light settings) on 16 vCPUs (AMD EPYC), summing to 21 min.", "r²SCAN+U relaxation, 4 runs (spin-polarised): from 30 s (40 atoms, 24 k-points, 6 steps) to 65 s (80 atoms, 12 k-points, 5 steps) on 16 vCPUs (AMD EPYC), summing to 2.8 min.", "r²SCAN+U single point with band energies, 2 runs (40 atoms, 80 k-points, spin-polarised): 70 s (bands at 18 k-points) and 95 s (bands at 52 k-points) on 16 vCPUs (AMD EPYC).", "Together these used 7.2 vCPU-hours."]}}